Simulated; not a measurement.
{"film": "amorphous In–Ga–Zn oxide (In:Ga:Zn = 1:2:1)", "defect": "one added H", "method": "Plane-wave PAW DFT in VASP 6.6.1, with the potentials In_d, Ga_d_GW, Zn, O and H, at 450 eV, in a periodic amorphous cell of about 72 metal atoms, made self-consistent at the one k-point (¼, ¼, ¼). Each run begins with a rough one in PBEsol, which in a charged cell gives a BRMIX warning, as it starts from neutral atoms. Every run is a single point at a structure that r²SCAN relaxed in our DFT code, in a cell that a learned potential had quenched. A defect's structure is a minimum from a search about one site. It needn't be the lowest there, nor its charge the stable one. The cell has one defect for about 100 O, and a uniform background cancels any charge. Its O are matched to the perfect film's by the least movement, which also names any vacant site, and a distance from the defect is from the nearest of that site and its H. r²SCAN and LAK are meta-GGAs, and HSE06 is a screened hybrid. A quadrupole coupling, as NMR sees it, is C_Q = eQV_zz/h, where V_zz is the largest principal value in size of the electric field gradient at the nucleus, with the atoms at rest and no spin. η is that tensor's asymmetry, from 0 to 1, and near 1 the sign of C_Q means little. Q is 2.85783 for ²H, −25.58 for ¹⁷O, 772 for ¹¹⁵In, 107 for ⁷¹Ga and 122 for ⁶⁷Zn, in mb (Pyykkö, Mol. Phys. 116, 1328, 2018), the last good to 8%. The cores are frozen, so their polarisation is left out. The atoms described are any H, any hydroxyl's O, the nearest metal to any H on metal and, where electrons are trapped, the nearby metal or pair of metals whose spheres gain most s electrons in r²SCAN. Beside an H, those must also match the metals that hold the electrons in our DFT code. If that leaves no O or no metal, the most changed one is added, which is that within 4 Å whose 1s level the defect moves most, up or down. In, Ga and Zn count as bonded to O within 2.65, 2.35 and 2.5 Å, and to H within 2.45, 2.2 and 2.25, and H to O within 1.3.", "film's_making": "The film is modelled by 8 cubic, periodic and stoichiometric cells of 171 atoms, with no surface and no hydrogen of their own. A learned potential cooled each from a melt, at 10 K/ps from 1,900 to 700 K, at no pressure. r²SCAN relaxed the cells to zero pressure, though a cube keeps a shear stress of about 1 GPa, and aged them: it put a vacancy (neutral, and +2) or a proton at each O, or a hydride beside each metal atom, relaxed, undid that and relaxed again, and kept any form that was over 0.04 eV lower with no O–O or metal–metal bond. A wider search can still find lower ones. A sputtered or ALD film isn't made so, and its structure may differ.", "known_errors": "Against PySCF's r²SCAN with all electrons in 11 small molecules, the gradients at In, Ga and Zn were on average 10 to 12% too small with the usual potentials, and 2 to 4% with semicore ones, which free the next s and p shells. With either they were about 4% too small at O, and 3% too large at H. In four cells of amorphous InGaZnO₄, semicore potentials raised In's by 10%, Ga's by 9% and Zn's by 4%. No value here is corrected for that. In five defects' cells with the usual potentials, a cutoff of 600 eV or four k-points moved an element's in r²SCAN by under 1% on average. No larger cell was tried, and no second code has repeated a film.", "lab_check": "Against seven measured couplings of Zn, Ga and O in crystalline oxides and hydroxides, r²SCAN's median miss was 20%, which misses our bar of 15%, LAK's 20% and HSE06's 18%. r²SCAN's were 20 to 26% too small at three Ga, 43% at the one Zn, and up to 17% too large at three O. With semicore potentials, which we tried afterwards, its median miss was 18%. We found none at In or H, or in a film.", "series": "Quadrupole couplings: added H atoms in amorphous In–Ga–Zn oxide (In:Ga:Zn = 1:2:1)", "cell": {"name": "cell 7, site 97", "atoms_with_no_defect": "In18 Ga36 Zn18 O99", "side_Å": 12.81, "film's_density_g/cm³": 5.66}, "charge": "+1", "hydrogen_is": "a hydroxyl", "atoms_within_4_Å_of_the_defect_or_described_below,_by_their_numbers_in_this_cell,_xyz_in_Å": "H 171: 0.00 0.00 0.00; O 161: 0.76 -0.55 0.35; O 97: -1.35 0.79 -0.31; Zn 62: -0.27 -0.08 2.29; In 5: -1.90 -1.38 -0.45; O 76: -0.72 -0.89 -2.22; O 118: 1.00 1.43 -1.85; Ga 26: -1.00 0.97 -2.15; In 13: 2.29 -0.21 -1.31; Ga 43: 1.17 -2.50 0.49; O 94: -1.92 -1.08 1.79; Ga 47: -1.69 2.19 0.91; O 145: -0.49 1.85 2.27; O 75: -0.74 -3.07 0.23; Zn 61: 0.55 3.28 -0.85; O 99: 3.01 -1.66 0.23; O 81: 2.51 0.87 2.40; O 134: 0.88 -2.87 2.25; O 104: -1.19 3.63 -0.12; O 135: 1.97 -1.50 -3.00; Zn 65: -3.59 0.04 1.64; Zn 68: 3.74 -0.19 1.31; O 113: -3.95 -0.38 -0.36", "nuclei": [{"nucleus": "²H of atom 171", "is": "a hydroxyl's H", "neighbours_(and_how_many_O_each_metal_has)": "nearest O at 1.003 and 1.59 Å; its O has Ga at 1.99 Å (5 O), Zn at 2.25 Å (4 O), In at 2.28 Å (6 O)", "C_Q_MHz": {"r²SCAN": 0.18, "LAK": 0.177, "HSE06": 0.181}, "η": {"r²SCAN": 0.04, "LAK": 0.04, "HSE06": 0.04}}, {"nucleus": "¹⁷O of atom 161", "is": "a hydroxyl's O", "neighbours_(and_how_many_O_each_metal_has)": "Ga at 1.99 Å (5 O), Zn at 2.25 Å (4 O), In at 2.28 Å (6 O); H at 1.003 Å", "from_the_defect_Å": 1.0, "in_the_perfect_film": "Ga at 1.89 Å (5 O), Zn at 2.04 Å (4 O), In at 2.19 Å (6 O), In at 2.32 Å (7 O)", "moved_from_there_Å": 0.34, "in_the_perfect_film_in_r²SCAN": {"C_Q_MHz": 2.84, "η": 0.59}, "C_Q_MHz": {"r²SCAN": -4.49, "LAK": -4.68, "HSE06": -4.55}, "η": {"r²SCAN": 0.68, "LAK": 0.58, "HSE06": 0.7}}, {"nucleus": "⁷¹Ga of atom 43", "is": "the most changed metal within 4 Å", "neighbours": "O at 1.82, 1.87, 1.99, 2.01 and 2.03 Å; nearest metal In at 3.12 Å", "from_the_defect_Å": 2.8, "in_the_perfect_film": "O at 1.81, 1.87, 1.89, 2.05 and 2.07 Å; nearest metal In at 3.05 Å", "moved_from_there_Å": 0.11, "in_the_perfect_film_in_r²SCAN": {"C_Q_MHz": 18.8, "η": 0.7}, "C_Q_MHz": {"r²SCAN": -20.5, "LAK": -20.7, "HSE06": -21.5}, "η": {"r²SCAN": 0.57, "LAK": 0.57, "HSE06": 0.56}}], "other_atoms_within_4_Å": {"columns": "the atom (and its neighbours), its distance from the defect in Å, C_Q in MHz in the perfect film in r²SCAN, the same here in r²SCAN, LAK and HSE06, and η here in r²SCAN", "rows": ["O 97 (InGa2) 1.59 5.61 3.80 3.57 3.97 0.61", "Zn 62 (4 O) 2.31 14.9 26.8 27.4 27.3 0.29", "In 5 (6 O, was 7 O) 2.39 150 -115 -114 -120 0.23", "O 76 (In2Ga) 2.50 5.96 5.71 5.43 5.90 0.29", "O 118 (InGa2Zn) 2.54 2.32 2.19 1.96 2.39 0.73", "Ga 26 (5 O) 2.56 -22.8 -27.5 -27.7 -28.8 0.36", "In 13 (6 O) 2.64 124 155 155 164 0.35", "O 94 (In2Zn2) 2.84 -2.50 -2.10 -2.00 -2.15 0.73", "Ga 47 (4 O) 2.92 11.3 14.4 14.3 15.0 0.54", "O 145 (InGaZn) 2.97 4.63 4.61 4.28 4.81 0.41", "O 75 (In3Ga) 3.16 2.28 -2.15 -2.06 -2.22 0.28", "Zn 61 (4 O) 3.43 21.7 24.1 24.4 24.5 0.62", "O 99 (In2GaZn) 3.44 -1.07 1.27 1.18 1.25 0.54", "O 81 (Ga2Zn) 3.58 5.18 5.87 5.56 6.04 0.80", "O 134 (InGaZn) 3.75 5.78 5.44 5.07 5.66 0.21", "O 104 (InGaZn) 3.82 3.85 3.82 3.61 3.92 0.59", "O 135 (In2Ga2) 3.89 -1.74 -1.72 1.64 -1.81 0.92", "Zn 65 (4 O) 3.95 10.1 14.4 14.7 14.7 0.06", "Zn 68 (4 O) 3.97 23.6 24.5 25.2 25.1 0.77", "O 113 (In2GaZn) 3.98 3.64 -2.74 -2.65 -2.77 0.92"]}, "run_times": ["r²SCAN ground state, with core levels and field gradients, in VASP, 2 runs (171 to 172 atoms): 662 to 1,301 s each on 16 vCPUs (AMD EPYC).", "LAK ground state, with core levels and field gradients, in VASP (172 atoms): 1,096 s on 16 vCPUs (AMD EPYC).", "HSE06 ground state, with core levels and field gradients, in VASP (172 atoms): 3,337 s on 16 vCPUs (AMD EPYC)."]}